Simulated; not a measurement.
{"formula": "C15H9BrCrO3", "space_group": "P-1", "property": "spin–orbit splittings at the band edges", "method": {"name": "r²SCAN with spin–orbit coupling", "program": "dft", "known_error": "In our tests on 11 semiconductors with no atom heavier than tellurium, r²SCAN's split-off energies were typically 5% under the measured ones (in Carrier and Wei, arXiv:cond-mat/0403409), while its gaps are usually too narrow, and its spin splittings have had only one test against measurement (Sakano et al., arXiv:1205.3005)."}, "notes": ["The bands, and so the gap, were made self-consistent with spin–orbit coupling, with no atom moved.", "The crystal has an inversion, which with time reversal keeps every level twofold, so no band's spins are split.", "Coordinates of k are in the reciprocal axes of the conventional cell.", "The remaining notes are on the crystal's structure and ground state.", "In a crystal of molecules, the gap in r²SCAN+rVV10 was typically 35 to 45% narrower than by G₀W₀ in our tests."], "values": {"r²SCAN_gap_without_the_coupling_eV": 2.9, "r²SCAN_gap_with_the_coupling_eV": 2.9, "valence_top_at": "zone-boundary point k = (0, 0.5, 0.5)", "conduction_bottom_at": "Γ", "valence_spin_splitting_meV": 0, "valence_spin_splitting_coefficient_α_eV_Å": 0, "conduction_spin_splitting_meV": 0, "conduction_spin_splitting_coefficient_α_eV_Å": 0}, "structure": {"cell": {"a": 7.195, "b": 7.275, "c": 14.207, "alpha": 79.5, "beta": 79.34, "gamma": 63.23}, "sites": [["Cr", "2i", 0.1716, 0.2741, 0.3322], ["H", "2i", 0.0672, 0.6804, 0.2065], ["H", "2i", 0.1362, 0.1834, 0.0339], ["H", "2i", 0.1347, 0.5152, 0.9471], ["H", "2i", 0.1693, 0.6708, 0.3669], ["H", "2i", 0.2457, 0.3697, 0.1183], ["H", "2i", 0.3211, 0.5194, 0.7827], ["H", "2i", 0.3659, 0.9586, 0.6533], ["H", "2i", 0.4548, 0.3507, 0.4358], ["H", "2i", 0.4886, 0.8054, 0.2939], ["C", "2i", 0.0661, 0.1397, 0.2773], ["C", "2i", 0.0931, 0.5719, 0.6145], ["C", "2i", 0.1941, 0.5433, 0.2359], ["C", "2i", 0.2028, 0.0862, 0.4389], ["C", "2i", 0.2171, 0.19, 0.962], ["C", "2i", 0.2153, 0.3738, 0.9129], ["C", "2i", 0.2521, 0.5377, 0.3267], ["C", "2i", 0.2954, 0.3677, 0.1861], ["C", "2i", 0.3246, 0.0091, 0.9179], ["C", "2i", 0.3206, 0.3762, 0.8206], ["C", "2i", 0.4123, 0.3578, 0.3658], ["C", "2i", 0.4277, 0.1942, 0.7778], ["C", "2i", 0.4327, 0.0058, 0.8254], ["C", "2i", 0.4587, 0.1834, 0.2247], ["C", "2i", 0.4865, 0.819, 0.6848], ["O", "2i", -0.0005, 0.9456, 0.7592], ["O", "2i", 0.2243, 0.9658, 0.5068], ["O", "2i", 0.2626, 0.475, 0.5808], ["Br", "2i", 0.3119, 0.7662, 0.9879]], "relaxed_in": "r²SCAN+rVV10", "starting_structure": "a measured one from the Crystallography Open Database"}, "ground_state": {"method": "r²SCAN+rVV10", "program": "dft", "energy_above_hull_meV_per_atom": 320, "magnetic_order": "none"}, "notes_on_the_results": {"notes": ["Without the coupling, neither edge is a threefold level that lies clear of the other bands, so no split-off energy is given."]}, "run_times": {"this_property": ["r²SCAN single point, 2 runs (58 atoms): 10 s (18 k-points) and 29 s (60 k-points) on 16 vCPUs (Intel Xeon).", "r²SCAN single point with band energies, 2 runs (58 atoms, 18 k-points): 20 s (bands at 14 k-points) and 49 s (bands at 53 k-points) on 16 vCPUs (Intel Xeon).", "r²SCAN+SOC single point with band energies (58 atoms, 18 k-points, with a search for the band edges over many further k-points): 67 s on 16 vCPUs (Intel Xeon).", "Together these used 47 vCPU-minutes."]}}